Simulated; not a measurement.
{"series": "Co in conducting nitrides, on a metal's site", "what_changes": "the host", "about": "These values are gathered from the members' own records, and the series may have further members that aren't given here. A pair of members is compared in the methods that have both. The methods disagree on it if two put it in opposite orders, each by more than any stated margin, and it's otherwise too close to tell if one is within that margin. Signs are counted likewise. A percentage is null where the mean size is within the margin. Agreement between methods doesn't show that they're right.", "quantities": [{"quantity": "the solution energy from the guest's element, with the replaced atom going to its own pure element, in eV", "methods_and_checks": ["Calculated in the DFT code at 0 K, at r²SCAN's structures, which began from a learned potential's search. The other methods are single points. These solution energies haven't been checked against measurements."], "members": [{"member": "TiN (Ti site)", "r²SCAN": 3.74, "PBEsol": 4.41, "RPBE": 3.88, "optB86b-vdW": 4.27}, {"member": "Ti₂AlN (Al site)", "r²SCAN": 1.24, "PBEsol": 1.24, "RPBE": 1.11, "optB86b-vdW": 1.21}, {"member": "Ti₂AlN (Ti site)", "r²SCAN": 2.64, "PBEsol": 2.66, "RPBE": 2.47, "optB86b-vdW": 2.6}, {"member": "Ti₂N (Ti site)", "r²SCAN": 2.61, "PBEsol": 2.41, "RPBE": 2.32, "optB86b-vdW": 2.37}, {"member": "ordered TiAlN₂ (Al site)", "r²SCAN": 1.93, "PBEsol": 2.56, "RPBE": 2.18, "optB86b-vdW": 2.49}, {"member": "ordered TiAlN₂ (Ti site)", "r²SCAN": 3.19, "PBEsol": 3.9, "RPBE": 3.39, "optB86b-vdW": 3.77}, {"member": "ordered Ti₂CN (Ti site)", "r²SCAN": 4.34, "PBEsol": 4.68, "RPBE": 4.27, "optB86b-vdW": 4.58}, {"member": "V₂N (V site)", "r²SCAN": 2.12, "PBEsol": 1.95, "RPBE": 1.9, "optB86b-vdW": 1.93}, {"member": "hexagonal VN (V site)", "r²SCAN": 3.53, "PBEsol": 3.48, "RPBE": 3.3, "optB86b-vdW": 3.48}, {"member": "ZrN (Zr site)", "r²SCAN": 3.49, "PBEsol": 4.51, "RPBE": 3.76, "optB86b-vdW": 4.26}, {"member": "Nb₂N (Nb site)", "r²SCAN": 2.4, "PBEsol": 2.49, "RPBE": 2.28, "optB86b-vdW": 2.42}, {"member": "Nb₄N₃ (Nb site)", "r²SCAN": 2.13, "PBEsol": 2.81, "RPBE": 2.31, "optB86b-vdW": 2.62}, {"member": "hexagonal NbN (Nb site)", "r²SCAN": 3.56, "PBEsol": 3.52, "RPBE": 3.24, "optB86b-vdW": 3.5}, {"member": "orthorhombic MoN (Mo site)", "note": "Its own record lists a doubt.", "r²SCAN": 1.22, "PBEsol": 1.63, "RPBE": 1.36, "optB86b-vdW": 1.59}, {"member": "tetragonal Mo₂N (Mo site)", "note": "Its own record lists a doubt.", "r²SCAN": 0.34, "PBEsol": 0.69, "RPBE": 0.42, "optB86b-vdW": 0.58}, {"member": "HfN (Hf site)", "r²SCAN": 2.71, "PBEsol": 3.84, "RPBE": 3.01, "optB86b-vdW": 3.56}, {"member": "Ta₂N (Ta site)", "r²SCAN": 2.32, "PBEsol": 2.43, "RPBE": 2.2, "optB86b-vdW": 2.35}, {"member": "Ta₄N₅ (Ta site)", "r²SCAN": 2.56, "PBEsol": 3.54, "RPBE": 2.88, "optB86b-vdW": 3.31}, {"member": "Ta₅N₆ (Ta site)", "note": "Its own record lists a doubt.", "r²SCAN": 0.9, "PBEsol": 2.07, "RPBE": 1.38, "optB86b-vdW": 1.81}, {"member": "ordered TiTaN₂ (Ta site)", "r²SCAN": 1.39, "PBEsol": 2.83, "RPBE": 2.02, "optB86b-vdW": 2.5}, {"member": "ordered TiTaN₂ (Ti site)", "r²SCAN": 3.12, "PBEsol": 4.17, "RPBE": 3.48, "optB86b-vdW": 3.95}, {"member": "ε-TaN (Ta site)", "note": "Its own record lists a doubt.", "r²SCAN": 2.99, "PBEsol": 3.14, "RPBE": 2.85, "optB86b-vdW": 3.08}, {"member": "θ-TaN (Ta site)", "r²SCAN": 3.5, "PBEsol": 3.48, "RPBE": 3.16, "optB86b-vdW": 3.44}, {"member": "NbO-type WN (W site)", "r²SCAN": 2.05, "PBEsol": 2.23, "RPBE": 1.99, "optB86b-vdW": 2.14}, {"member": "tetragonal W₂N (W site)", "note": "Its own record lists a doubt.", "r²SCAN": -0.03, "PBEsol": 0.1, "RPBE": -0.18, "optB86b-vdW": 0.06}], "agreement": {"margin": 0.05, "PBEsol against r²SCAN": {"on_each_member's_sign": {"agree": 24, "disagree": 0, "too_close_to_tell": 1}, "on_each_pair's_order": {"agree": 250, "disagree": 38, "too_close_to_tell": 12}, "mean_difference": 0.431, "mean_absolute_difference_as_percent_of_the_mean_size": 19.6, "mean_absolute_difference_in_changes_between_members_as_percent_of_their_mean_size": 43.8}, "RPBE against r²SCAN": {"on_each_member's_sign": {"agree": 24, "disagree": 0, "too_close_to_tell": 1}, "on_each_pair's_order": {"agree": 269, "disagree": 16, "too_close_to_tell": 15}, "mean_difference": 0.0396, "mean_absolute_difference_as_percent_of_the_mean_size": 9.5, "mean_absolute_difference_in_changes_between_members_as_percent_of_their_mean_size": 24.3}, "optB86b-vdW against r²SCAN": {"on_each_member's_sign": {"agree": 24, "disagree": 0, "too_close_to_tell": 1}, "on_each_pair's_order": {"agree": 257, "disagree": 30, "too_close_to_tell": 13}, "mean_difference": 0.315, "mean_absolute_difference_as_percent_of_the_mean_size": 15.4, "mean_absolute_difference_in_changes_between_members_as_percent_of_their_mean_size": 35.9}}}, {"quantity": "the migration barrier of the guest and a vacancy as a pair, along the easiest direction, in eV"}, {"quantity": "the activation energy at a fixed concentration of vacancies, in eV"}, {"quantity": "the binding energy of the lowest pair of the guest and a vacancy, positive where they attract, in eV"}]}